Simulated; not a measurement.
{"material": "amorphous Zr₅₈Hf₄₂ oxynitride with 30% N", "nominal_atomic_percent": {"Hf": 15.33, "N": 19.05, "O": 44.44, "Zr": 21.17}, "how_its_cells_were_made": "The learned potential PET-MAD-S 1.6 cooled 6 melts of about 101 atoms (starting temperature 4300 to 4500 K) at 94 to 300 K/ps, with its pressure corrected to DFT's, to 45% of their starting temperature, and then to 300 K in a few ps. VASP, in r²SCAN+rVV10 without spin, then relaxed each glass's atoms and volume at 0 K. Springs kept the hot anions from pairing. So fast a quench leaves more disorder than a real glass has, and the composition may really crystallise or unmix.", "cell": "Number 3 of 6. One cell's values scatter about the glass's.", "atoms_in_the_cell": {"Hf": 15, "N": 18, "O": 43, "Zr": 20}, "structure": {"method": "A learned potential's quench, last relaxed in r²SCAN+rVV10 by our DFT code.", "cubic_cell_side_angstrom": 10.756, "positions_angstrom": {"Hf": [[10.03, 4.39, 0.95], [1.26, 7.59, 6.42], [9.34, 2.05, 3.28], [7.68, 5.49, 3.98], [2.76, 6.26, 1.55], [5.73, 8.63, 10.36], [0.65, 9.49, 3.46], [2.98, 7.38, 9.34], [8.6, 10.49, 9.05], [6.62, 5.5, 0.95], [0.85, 4.55, 3.78], [3.91, 0.75, 4.0], [3.35, 9.54, 1.53], [3.2, 4.69, 6.76], [7.19, 2.84, 10.03]], "N": [[2.42, 0.41, 8.64], [9.87, 6.08, 10.34], [4.84, 10.15, 2.86], [0.4, 9.15, 5.37], [4.05, 7.72, 0.57], [0.54, 5.78, 1.95], [4.98, 5.76, 6.1], [2.32, 6.18, 7.8], [4.59, 5.04, 1.24], [0.85, 5.98, 5.26], [10.63, 1.3, 6.85], [6.5, 7.35, 4.16], [5.41, 2.34, 10.76], [7.84, 4.45, 5.81], [1.71, 3.43, 7.56], [4.68, 10.4, 0.1], [7.81, 9.73, 4.85], [0.98, 2.37, 3.74]], "O": [[10.43, 6.82, 7.73], [7.08, 7.05, 10.51], [6.31, 4.46, 3.0], [7.56, 6.55, 7.62], [7.22, 9.06, 9.05], [7.27, 3.04, 8.04], [8.82, 6.94, 5.07], [2.77, 2.49, 10.33], [1.78, 10.69, 0.62], [9.79, 8.65, 2.46], [0.35, 3.64, 10.15], [5.52, 9.23, 6.12], [10.12, 0.23, 3.72], [10.43, 3.64, 5.47], [3.07, 8.35, 5.77], [1.92, 8.77, 8.14], [4.5, 3.91, 8.08], [1.42, 7.96, 10.53], [1.89, 8.18, 2.33], [6.16, 4.76, 9.77], [10.49, 2.37, 1.47], [10.43, 0.65, 9.47], [2.52, 5.5, 10.31], [7.69, 1.46, 2.33], [3.59, 6.14, 3.46], [2.86, 0.56, 5.77], [9.78, 4.27, 7.92], [5.09, 0.48, 7.73], [2.91, 3.82, 4.89], [8.99, 9.03, 7.31], [2.34, 4.08, 2.22], [7.63, 0.9, 10.31], [6.97, 9.42, 1.29], [8.04, 4.02, 0.68], [9.44, 4.23, 3.14], [5.45, 1.6, 4.96], [4.52, 8.44, 8.65], [3.97, 2.12, 2.56], [2.19, 0.05, 3.02], [9.78, 8.94, 10.02], [8.06, 6.55, 2.17], [8.05, 0.71, 7.36], [8.36, 1.64, 5.07]], "Zr": [[6.41, 4.85, 7.35], [0.64, 5.22, 8.86], [6.52, 0.37, 6.0], [1.37, 2.17, 5.81], [6.1, 0.61, 1.46], [4.22, 1.06, 9.51], [7.39, 8.11, 6.07], [7.74, 8.6, 2.98], [9.75, 5.51, 6.22], [4.28, 4.1, 3.16], [8.91, 2.69, 6.74], [1.02, 9.9, 9.7], [9.64, 10.47, 5.81], [1.13, 2.09, 8.95], [4.16, 4.06, 10.24], [8.7, 7.39, 9.1], [10.6, 7.43, 1.01], [1.72, 1.98, 1.93], [4.57, 7.27, 4.85], [3.56, 9.89, 7.16]]}}, "density": {"method": "The volume that VASP's r²SCAN+rVV10 gave after the learned potential's quench.", "known_error": "It was 4% from the measured density (root mean square) in 45 oxide glasses and dense films.", "g_per_cm3": 7.26}, "thermal_conductivity": {"method": "Calculated by the harmonic theory of Allen and Feldman, in r²SCAN+rVV10 without spin, by our plane-wave PAW DFT code. That relaxed the cell's atoms again at its volume, to 0.003 eV/Å, and found its force constants by perturbation theory, at 500 eV and Γ. They were interpolated to 4×4×4 wavevectors, with the long-ranged forces of the Born charges. A mode's diffusivity sums its couplings to the others by the heat flux, and we gave that sum's delta function a Gaussian's standard deviation of 1.2 meV, which is four spacings of the lower half of the modes. The modes have Bose–Einstein statistics, and the structure is frozen at every temperature. Anharmonicity, the long free paths of sound waves, any electrons' heat and a film's interfaces are left out.", "known_error": "It usually reads low, and it failed its check on films. For about 55 bulk oxide glasses at room temperature, it gave a median 0.8 of the measured value, and 0.65 to 1.1 for eight in ten. About a quarter of those were measured as diffusivities, which we multiplied by our own heat capacities. For 19 oxide and nitride films the median was 0.8 too, but that range was 0.5 to 1.6, and it predicted the changes between one laboratory's films no better than assuming none. In–Zn and In–Ga–Zn oxides read 0.45 to 0.75, and no oxide of Hf or Zr could be checked. Other temperatures are nearly unchecked, and the cold values can be much lower still, as Si₃N₄'s was at 100 K.", "at_300_k_w_per_m_k": 0.87, "along_x_y_and_z_at_300_k_w_per_m_k": [0.841, 0.934, 0.836], "by_temperature_w_per_m_k": {"100 K": 0.426, "150 K": 0.595, "200 K": 0.719, "250 K": 0.807, "300 K": 0.87, "400 K": 0.948, "500 K": 0.991, "600 K": 1.02}}, "dielectric_response": {"method": "Perturbation theory in r²SCAN+rVV10 by our DFT code, on a shifted 2×2×2 mesh, with the ions' part from the harmonic modes at Γ. One soft mode can dominate that part in a cell.", "known_error": "These weren't themselves checked against measurements. In 356 oxide cells both constants were a median 2% above those of a method in VASP, whose static constant erred by about 25% against measured oxides. That one was 1.6 to 1.8 times too high for five of nine films with much La or Zr, and only 0.4 to 0.6 of the four highest measured constants, those of Nb₂O₅, SrTa₂O₆, LaLuO₃ and a bismuth borate.", "electronic_dielectric_constant": 5.55, "static_dielectric_constant": 24.3, "mean_born_charges_e": {"Hf": 4.93, "N": -3.3, "O": -2.68, "Zr": 5.02}}, "notes_on_the_results": {"remarks": ["1 of the 6 melts showed Bragg peaks at first, and ended amorphous only when cooled again, faster."]}, "run_times": ["r²SCAN+rVV10 relaxation, perturbation theory with a field and Allen–Feldman sums in our DFT code (96 atoms): 641 s on 16 vCPUs (AMD EPYC)."]}